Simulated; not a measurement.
{"formula": "Ag6TeF12", "space_group": "R-3", "property": "band gap", "method": {"name": "HSE06, without phonons or spin–orbit coupling", "program": "dft", "known_error": "In our tests HSE06 and r²SCAN disagreed on which magnets are half-metals, as on Co₂MnSi and Co₂FeSi, and we have no test of one spin's gap against measurement."}, "notes": ["HSE06 exaggerates a metal's splitting of the spins, and can make a half-metal of one that really has no such gap, or no moments.", "The calculation keeps the crystal's symmetry, so it could miss a gap that needs orbitals or charges to order, or atoms to pair.", "The remaining notes are on the crystal's structure and ground state.", "Without a U, r²SCAN can turn an insulating oxide or halide with moments into a metal.", "r²SCAN can give a metal moments that are too large, or that the real one lacks, and can choose the wrong order."], "values": {"band_gap_eV": 0.0, "gap_of_one_spin_eV": 3.91, "sizes_of_the_largest_moments_within_atomic_spheres_μB": {"Ag": 0.21}}, "structure": {"cell": {"a": 10.251, "c": 9.715}, "sites": [["Ag", "18f", 0.036, 0.246, 0.643], ["Te", "3a", 0, 0, 0], ["F", "18f", 0.0154, 0.231, 0.399], ["F", "18f", 0.0511, 0.185, 0.8796]], "relaxed_in": "r²SCAN", "starting_structure": "a calculated one from the Alexandria database"}, "ground_state": {"method": "r²SCAN", "program": "dft", "energy_above_hull_meV_per_atom": 73, "band_gap_eV": 0.0, "band_gap_with_spin_orbit_eV": 0.0, "magnetic_order": "ferromagnetic"}, "notes_on_the_results": {"notes": ["It is a half-metal in HSE06: the majority spin has a gap of 3.91 eV, with the Fermi level about 0.6 eV above the gap's lower edge.", "In r²SCAN it is a half-metal too.", "The remaining notes are on the crystal's structure and ground state.", "The ground state's Fermi level lies about 0.3 eV below a gap of about 2.2 eV, with 2 holes between them for every 19 atoms."]}, "run_times": {"this_property": ["HSE06 single point with band energies (19 atoms, 54 k-points, bands at 10 k-points, spin-polarised): 96 s on 16 vCPUs (AMD EPYC).", "PBEsol+U single point (19 atoms, 3×3×3 k-mesh, spin-polarised): 6 s on 4 vCPUs (AMD EPYC).", "HSE06 single point (19 atoms, 54 k-points, spin-polarised): 53 s on 16 vCPUs (AMD EPYC).", "Together these used 40 vCPU-minutes."]}}